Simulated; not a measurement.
{"formula": "CsCaRhF6", "space_group": "Imma", "property": "Bader charges", "method": {"name": "r²SCAN, with Bader's analysis of the density", "program": "our DFT code", "known_error": "In our tests on over 100 crystals, our DFT code's and VASP's mean charges of an element differed by 0.01 e in the median, and by about 0.3 e at most, in perchlorates, where our DFT code's match a calculation with all the electrons."}, "notes": ["Sites are numbered by element in the order of the structure's list, and are given only where an element's atoms differ by 0.05 e or more.", "A Bader charge is not an oxidation state: in a salt it's usually smaller, and in an alloy it also counts how the atoms share the space.", "Our own script averages the atoms' charges, and gives any maximum of the density on a bond between two like atoms of a non-metal or metalloid to those atoms.", "The remaining notes are on the crystal's structure and ground state.", "In our tests on compounds of Rh, Ir, Pd, Pt or Au with oxygen or a halogen, the gap in r²SCAN was typically 30 to 50% narrower than HSE06's, which may itself be too wide."], "values": {"mean_charges_e": {"Cs": 0.95, "Ca": 1.68, "Rh": 1.69, "F": -0.72}, "charges_of_unlike_sites_e": {"F1": -0.62, "F2": -0.85, "F3": -0.71}, "mean_basin_volumes_Å3": {"Cs": 41.2, "Ca": 11.6, "Rh": 12.2, "F": 16.2}}, "structure": {"cell": {"a": 7.553, "b": 7.903, "c": 10.881}, "sites": [["Cs", "4e", 0, 0.25, 0.6197], ["Ca", "4a", 0, 0, 0], ["Rh", "4c", 0.25, 0.25, 0.25], ["F", "4e", 0, 0.25, 0.3073], ["F", "4e", 0, 0.25, 0.9083], ["F", "16j", 0.2228, 0.0703, 0.1257]], "relaxed_in": "r²SCAN", "starting_structure": "a calculated one from the Alexandria database"}, "ground_state": {"method": "r²SCAN", "program": "our DFT code", "energy_above_hull_meV_per_atom": 19, "magnetic_order": "none"}, "run_times": {"this_property": ["Our DFT code, r²SCAN single point with Bader charges (18 atoms, 5×5×5 k-mesh): 57 s on 4 vCPUs (Intel Xeon)."]}}